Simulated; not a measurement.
{"formula": "Rb3ScCr2Se6", "space_group": "C2/m", "property": "orbital make-up of the electronic states", "method": {"name": "r²SCAN+rVV10, with Löwdin's projections of the states", "program": "our DFT code", "known_error": "In our tests on 61 crystals, our DFT code and VASP agreed within 0.05 eV on a centre and 1 point on a share nine times in ten, but another choice of orbitals often changes a share by 10 to 60% of itself, and typically moves a centre by 0.1 eV, or by 0.3 for an early metal's d and 0.7 for a metal's p."}, "notes": ["Our DFT code projects the states on free atoms' orbitals, made orthogonal by Löwdin's method, and our own script averages over energy, so counts and shares are approximate.", "A shell's centre is the mean energy of the middle 80% of its filled states, over all its element's atoms, and its marks are the means around their 10% and 90% points. Its count includes its share of the bonds, so a formally empty shell has one too.", "Energies are from the valence-band top, and states are counted down to −17 eV. A shell may have gaps between its marks, so its centre is a mean and needn't be a level. Weight in a distant band can pull a mark far out, and the centre too.", "The shares of the highest filled and the lowest empty state are means over any states that are degenerate with them. Those within 0.3 eV can differ, since a flatter band nearby can outweigh that state.", "The rest of the states lies in shells that aren't named, such as most elements' outer s, or in no orbital, as between the atoms. Most metals' empty p shells aren't projected on, so their neighbours' counts and shares take in part of that weight.", "The d shell of Sc is wide enough to take in part of the neighbours' states, so its weight in the filled states can be too high.", "These states are calculated without spin–orbit coupling, which would split Rb 4p and Se 4p.", "The remaining notes are on the crystal's structure and ground state.", "Without a U, the gap in r²SCAN+rVV10 of a compound with moments on an open d shell can be several times too narrow.", "r²SCAN+rVV10 can choose the wrong magnetic order, or give one to a crystal that really has none."], "caution": "The crystal's structure or ground state is in some doubt; see the notes after the results.", "structure": {"cell": {"a": 6.723, "b": 11.642, "c": 8.075, "beta": 106.15}, "sites": [["Rb", "2a", 0, 0, 0], ["Rb", "4g", 0, 0.3379, 0], ["Sc", "2d", 0, 0.5, 0.5], ["Cr", "4h", 0, 0.1669, 0.5], ["Se", "4i", 0.2124, 0, 0.6778], ["Se", "8j", 0.2335, 0.3265, 0.6796]], "relaxed_in": "r²SCAN+rVV10", "starting_structure": "a calculated one from the Alexandria database"}, "values": {"filled_shells": {"Rb 4p": {"electrons_per_atom": 6.0, "centre_eV": -11.41, "lower_mark_eV": -12.2, "upper_mark_eV": -11.1}, "Sc 3d": {"electrons_per_atom": 1.6, "centre_eV": null, "lower_mark_eV": null, "upper_mark_eV": -1.1}, "Cr 3d": {"electrons_per_atom": 4.7, "centre_eV": -1.94, "lower_mark_eV": -3.9, "upper_mark_eV": -0.9}, "Se 4p": {"electrons_per_atom": 4.9, "centre_eV": -2.25, "lower_mark_eV": -3.8, "upper_mark_eV": -0.8}}, "shares_within_0.3_eV_of_the_valence_band_top_percent": {"Se 4p": 83, "Cr 3d": 13, "Sc 3d": 1, "the rest": 3}, "shares_within_0.3_eV_of_the_conduction_band_bottom_percent": {"Cr 3d": 51, "Se 4p": 31, "Sc 3d": 7, "the rest": 11}, "shares_of_the_highest_filled_state_percent": {"Se 4p": 97, "Cr 3d": 1, "the rest": 2}, "shares_of_the_lowest_empty_state_percent": {"Cr 3d": 54, "Se 4p": 22, "Sc 3d": 6, "the rest": 17}, "other_spins_edge_below_the_valence_band_top_eV": 0.1, "other_spins_edge_above_the_conduction_band_bottom_eV": 0.4, "top_and_bottom_have_opposite_spins": false}, "ground_state": {"method": "r²SCAN+rVV10", "program": "our DFT code", "energy_above_hull_meV_per_atom": 19, "magnetic_order": "ferromagnetic", "kind_of_order_is_decided_in_this_method": false}, "notes_on_the_results": {"notes": ["Part of Sc 3d lies far down, among the s bands, which pull its lower mark down to −8.6 eV, and can pull its centre too, which comes out at −2.42 eV, so neither is given as a value.", "The highest energy at which Rb 4p holds most of the states is −10.84 eV, and the next band begins 6.20 eV above that.", "The remaining notes are on the crystal's structure and ground state.", "The magnetic order is undecided, since the lowest states are too close to rank with confidence.", "The gap depends on the order: in r²SCAN+rVV10 and on the same k-points, another state, with opposed spins and no net moment, has a gap that is 0.08 eV wider."]}, "run_times": {"this_property": ["Our DFT code, r²SCAN+rVV10 single point with density of states (12 atoms, 100 k-points, 700-point k-mesh for the density of states, spin-polarised): 48 s on 16 vCPUs (AMD EPYC)."]}}